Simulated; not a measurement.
{"formula": "Pr2NiZrO6", "space_group": "P2_1/c", "property": "magnetic ordering temperature, exchange couplings and magnons", "method": {"name": "r²SCAN+U (U = 2.4 eV on Ni) fit to collinear orders' energies, with a classical Monte Carlo", "program": "Our DFT code and UppASD 6.0.2", "known_error": "On oxides and fluorides with a U it was mostly too low, and came within a quarter of the measured ordering temperature for 7 of 9 in our first test but only 1 of 11 in a second, where it gave 0.1 to 2 times the measured one, and it was far too high for a ferromagnetic iodide."}, "notes": ["The couplings are from the energies of collinear orders, with the relaxed crystal held. 17 runs were made, in cells of up to 40 atoms. The k-meshes have 16 to 36 points.", "The magnons are from linear spin-wave theory without anisotropy.", "The Curie–Weiss temperature is much rougher than an ordering temperature, and can have the wrong sign where couplings compete.", "A coupling's neighbours are the number of such pairs that an atom of its first site has, on average.", "With the same couplings, quantum spins S would have mean-field and Curie–Weiss temperatures (S + 1)/S times as large as these classical ones.", "With a U the couplings and magnons may still be too strong. Classical spins order too low, which can hide that in the temperature.", "The remaining notes are on the crystal's structure and ground state.", "Pr is calculated as trivalent, with its 4f electrons held in the core, so their moment and levels are left out. Its PAW file is pslibrary's, regenerated with an added f projector that was set by agreement with VASP.", "Pr's filled 4f level can really lie above the anions' bands, and narrow the gap greatly.", "In our tests on oxides of divalent Mn or Ni, the gap in r²SCAN with a U was mostly too narrow, by up to 1.8 eV.", "r²SCAN+U can choose the wrong magnetic order, or give one to a crystal that really has none."], "values": {"neel_temperature_without_4f_moments_K": 9.2, "mean_field_temperature_without_4f_moments_K": 14, "curie_weiss_temperature_without_4f_moments_K": -14, "model_keeps_the_order": true, "magnon_bandwidth_meV": 3.7, "fastest_magnon_speed_km_per_s": 2.6, "mean_spins_with_what_they_induce_μB": {"Ni": 2.0}, "chief_couplings": [{"pair": "Ni–Ni", "distance_Å": 5.6, "neighbours": 2, "spins": "opposed", "J_meV": -0.09}, {"pair": "Ni–Ni", "distance_Å": 5.66, "neighbours": 4, "spins": "opposed", "J_meV": -0.07}, {"pair": "Ni–Ni", "distance_Å": 5.71, "neighbours": 4, "spins": "parallel", "J_meV": -0.04}, {"pair": "Ni–Ni", "distance_Å": 5.8, "neighbours": 2, "spins": "parallel", "J_meV": 0.04}, {"pair": "Ni–Ni", "distance_Å": 8.01, "neighbours": 2, "spins": "opposed", "J_meV": -0.49}, {"pair": "Ni–Ni", "distance_Å": 8.06, "neighbours": 2, "spins": "opposed", "J_meV": -1.12}]}, "structure": {"cell": {"a": 5.595, "b": 5.804, "c": 9.717, "beta": 124.47}, "sites": [["Pr", "4e", 0.2329, 0.056, 0.7486], ["Ni", "2a", 0, 0, 0], ["Zr", "2d", 0.5, 0, 0.5], ["O", "4e", 0.1492, 0.2005, 0.4481], ["O", "4e", 0.2453, 0.7047, 0.4453], ["O", "4e", 0.3517, 0.0341, 0.2498]], "relaxed_in": "r²SCAN+U (U = 2.4 eV on Ni)", "starting_structure": "a calculated one from the Open Quantum Materials Database"}, "ground_state": {"method": "r²SCAN+U", "program": "our DFT code", "energy_above_hull_meV_per_atom": 8, "magnetic_order_without_4f_moments": "antiferromagnetic"}, "notes_on_the_results": {"notes": ["They are fitted to E = −Σ J e·e over pairs of unit vectors, so a positive J favours parallel spins. There are 6 couplings, out to 8.1 Å, which take in those of longer bonds. The fit misses the energies by 0.01 meV per spin, where those energies span 3.7 meV per spin. The 4f spins of Pr are left out, since those electrons are held in the core. So these results are for the other spins alone. In the real crystal the 4f spins couple to those, which can change the order, its temperature and its magnons, most where the other spins' own couplings are weak.", "All of one atom's couplings add up to: Ni +3.57 meV. In such a sum each counts as positive where it favours this order. In the model, parallel spins lie 3.7 meV per spin above this order, with the structure held.", "In the model this order is stable against every small turn, so no spiral, canting or other order lies lower."]}, "run_times": {"this_property": ["Our DFT code, r²SCAN+U single point, 16 runs (spin-polarised): from 12 s (20 atoms, 36 k-points) to 38 s (40 atoms, 16 k-points) on 16 vCPUs (AMD EPYC), summing to 5.8 min.", "Our DFT code, r²SCAN+U single point (20 atoms, 36 k-points, spin-polarised): 25 s on 4 vCPUs (AMD EPYC).", "UppASD, classical Heisenberg Monte Carlo temperature scan with the model's ground state and spin waves (4 spins and 32 couplings per cell, supercells of some thousands of spins): 32 s on 16 vCPUs (AMD EPYC).", "Together these used 1.7 vCPU-hours."]}}